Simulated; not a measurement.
{"material": "amorphous SiO₂/largely crystalline HfO₂ with an oxide layer of 75% B and 25% Ce", "family": "dipole layers between amorphous silica and largely crystalline hafnia", "design": {"dopant": "B", "codopant": "Ce", "share": 25}, "added_cations_1e14_per_cm2": {"B": 5.44, "Ce": 1.81}, "method": "Learned potentials made this structure. NEP89 quenched the two films, and PET-MAD relaxed them, and then, with every mass set to 25 u, melted the middle of the stack at 5000 K, held it at 3200 K for 4.5 ps, cooled it to 1400 K in 9 ps and then to 100 K, and relaxed it. r²SCAN at 500 eV (PAW, Γ point, dipole correction) then relaxed it for up to 12 steps, towards 0.12 eV/Å. Atoms tagged 0 stayed where the potentials put them, and those tagged 2 moved as one body. The undoped stacks' and crystalline oxides' values were calculated beforehand in the DFT code, with the same PAW files. A threshold shift is the vacuum step of a blank, which is the same stack with a layer of HfO₂, less this stack's.", "check_against_measurements": "This method missed its check: for six elements, differences between mean shifts were 0.32 V off, where 0.25 was allowed and predicting no change gives 0.44. That supports a large change's direction, and not its size. The other quantities are unchecked. No measured shift was compared for B. No measured shift was compared for Ce.", "limits": "There is no silicon channel, gate metal or fixed charge, and the layer was put at the interface by hand. The potentials have no explicit long-range electrostatics. PET-MAD's energies favour large dipoles more than r²SCAN's do, so it probably exaggerates differences between layers. The slab's free faces can set its gap. The melt's height is fixed by an assumed volume for each oxide, which the added thickness mostly repeats.", "note": "This is one small glass. Its step scatters from glass to glass by 0.6 to 1.2 V, depending on the layer, so only the mean of many is a prediction. A state's shares are as the DFT code divides it among the atoms, and another division would give other shares.", "zero_of_the_shifts": "The blank only adds HfO₂ to HfO₂, which should shift nothing, yet its vacuum step lies 0.26 ± 0.05 V from that of the stack with no layer, for an unknown cause. So the zero of these shifts is unsure by about that much, and those from the blank were mostly more negative than the measured ones.", "threshold_shift_of_all_cells_V": {"mean": -0.508, "standard_error": 0.073, "cells": 122, "mean_from_the_stack_with_no_layer": -0.241}, "r2SCAN": {"vacuum_step_hafnia_less_silica_eV": -1.179, "slab_gap_eV": 1.072, "highest_filled_state_shares": {"Si": 0.0, "O": 0.95, "Hf": 0.05, "B": 0.0, "Ce": 0.0}, "lowest_empty_state_shares": {"Si": 0.0, "O": 0.03, "Hf": 0.0, "B": 0.0, "Ce": 0.96}, "threshold_shift_V": -0.842, "largest_force_left_eV_per_angstrom": 0.619, "dopants": {"B": {"effective_coordination_number": 2.92, "oxygen_bond_angstrom": 1.373, "share_of_its_oxygens_on_Si": 0.0, "share_of_its_oxygens_on_Hf": 0.6}, "Ce": {"effective_coordination_number": 4.9, "oxygen_bond_angstrom": 2.251, "share_of_its_oxygens_on_Si": 0.36, "share_of_its_oxygens_on_Hf": 0.27}}, "Si_O_Si_bridges": 46, "oxygens_on_one_Si": 4, "O_O_bonds": 0}, "structure_from_the_learned_potentials": {"cell_angstrom": [10.5, 10.5, 29.0], "elements": "Si O O Si O O Si O O O O O O O O O O O Si Si O Si O O O O Si Si O O Si O O Si Si O Si O Si Si O O O O Si Si O O O O O O O Si Si O O O Si Si Si O O Si O O O Si O O O Si O Hf Hf O Hf O O O Hf O O Hf O O O O O O Hf Hf Hf O O O O Hf O Hf Hf O O Hf Hf O O Hf O Hf Hf O Hf O Hf O Hf O O O O O Hf O O Hf O O O Hf O O O O O O O O O O O Hf O Hf B B O O B O B O B O Ce O O O Ce O O O O B O", "tags": "110110010111001001101111011001000100010100000111100100100011011010001010111222122112212221121211222211121221122221121111221122121121211221221112111111111111111111111", "positions_angstrom": [[4.246, 9.918, 11.653], [3.506, 6.563, 10.042], [6.627, 9.704, 5.548], [9.549, 1.18, 10.97], [8.586, 6.373, 12.079], [6.718, 4.893, 7.742], [4.509, 2.993, 8.455], [5.879, 2.936, 9.31], [7.6, 8.615, 7.84], [0.176, 0.59, 12.032], [5.935, 6.276, 11.397], [7.264, 9.449, 10.509], [5.556, 5.339, 5.404], [1.045, 4.351, 6.065], [4.157, 9.992, 10.051], [8.348, 3.036, 8.405], [1.243, 9.675, 5.679], [7.607, 4.546, 10.374], [9.846, 7.422, 12.149], [0.204, 8.68, 6.455], [4.39, 8.316, 11.895], [7.105, 10.41, 11.818], [2.918, 0.092, 12.276], [9.978, 8.258, 10.746], [4.457, 6.346, 7.524], [8.043, 1.199, 11.537], [4.807, 7.256, 10.731], [7.862, 9.688, 6.625], [9.864, 2.401, 6.368], [1.475, 4.364, 10.832], [4.021, 10.445, 8.564], [7.293, 3.114, 5.957], [2.915, 6.08, 5.431], [0.986, 3.052, 10.042], [3.371, 5.82, 8.587], [4.822, 3.277, 6.875], [7.117, 3.914, 8.985], [9.666, 0.157, 9.684], [1.555, 5.878, 6.321], [7.488, 6.04, 10.943], [3.652, 4.265, 9.004], [3.831, 10.454, 5.444], [1.917, 5.953, 7.902], [3.85, 1.557, 8.654], [6.113, 4.17, 6.403], [1.651, 0.435, 11.337], [5.525, 7.924, 9.439], [9.594, 8.225, 13.577], [5.551, 0.269, 12.065], [1.891, 1.73, 6.297], [5.171, 9.845, 7.583], [1.941, 1.82, 10.549], [8.015, 0.734, 7.113], [0.844, 2.901, 6.801], [8.336, 8.984, 14.381], [9.223, 9.119, 5.947], [2.683, 10.059, 7.729], [0.941, 3.118, 8.415], [0.097, 9.31, 9.638], [7.076, 8.335, 9.333], [2.395, 0.167, 6.242], [0.736, 6.684, 12.446], [7.595, 9.77, 13.201], [8.362, 2.306, 6.934], [1.532, 9.707, 10.27], [4.749, 7.971, 5.525], [0.517, 7.113, 6.064], [4.431, 6.442, 5.91], [7.879, 6.993, 9.704], [0.293, 8.938, 8.062], [9.985, 2.669, 10.56], [5.069, 9.499, 5.984], [4.339, 1.636, 16.962], [6.691, 2.274, 19.407], [8.963, 0.194, 18.013], [3.764, 9.002, 21.776], [4.881, 7.254, 22.065], [6.246, 0.251, 23.537], [2.105, 7.622, 18.615], [3.762, 5.508, 21.777], [4.879, 0.253, 22.062], [7.496, 9.155, 17.66], [7.608, 0.328, 19.586], [7.544, 8.997, 23.166], [3.764, 2.005, 21.774], [10.447, 7.13, 19.973], [9.014, 5.5, 21.777], [6.29, 1.997, 21.579], [8.689, 0.247, 23.588], [10.357, 9.15, 17.769], [7.445, 7.251, 16.953], [2.296, 9.001, 23.17], [1.158, 5.573, 19.4], [3.44, 3.755, 23.589], [2.814, 2.276, 18.826], [5.081, 3.69, 19.923], [8.688, 3.746, 23.586], [4.878, 3.756, 22.062], [8.693, 7.249, 23.594], [7.541, 1.996, 23.163], [3.672, 0.278, 18.346], [1.683, 6.15, 15.57], [4.807, 9.039, 18.097], [2.293, 2.003, 23.165], [4.004, 7.158, 18.07], [0.997, 3.754, 23.538], [9.015, 8.997, 21.776], [0.849, 8.913, 19.485], [3.79, 7.054, 16.055], [10.133, 7.249, 22.068], [10.129, 3.748, 22.063], [1.044, 8.992, 21.585], [7.544, 5.498, 23.166], [10.168, 0.187, 19.925], [6.422, 9.091, 19.423], [3.445, 7.256, 23.596], [0.916, 1.874, 19.399], [7.583, 7.14, 19.152], [7.65, 1.711, 17.491], [5.967, 3.563, 17.688], [6.292, 8.995, 21.581], [6.252, 7.249, 23.539], [3.952, 3.651, 17.992], [9.85, 5.019, 14.851], [6.247, 3.752, 23.537], [2.293, 5.504, 23.169], [3.162, 5.331, 18.866], [1.04, 1.997, 21.581], [7.279, 8.002, 15.11], [7.222, 3.006, 16.09], [6.291, 5.499, 21.581], [2.142, 10.477, 19.517], [1.041, 5.497, 21.583], [0.378, 3.338, 13.668], [2.098, 9.39, 14.596], [3.439, 0.255, 23.587], [9.013, 1.996, 21.773], [0.754, 5.096, 17.507], [1.002, 7.248, 23.544], [0.998, 0.253, 23.538], [5.099, 0.378, 19.836], [6.529, 5.462, 19.483], [5.09, 7.219, 19.947], [10.129, 0.248, 22.063], [9.808, 3.664, 14.437], [3.088, 6.346, 15.143], [9.395, 6.832, 16.351], [7.752, 3.868, 19.697], [1.692, 5.096, 16.536], [9.224, 9.787, 15.5], [9.104, 5.584, 15.831], [8.771, 2.892, 14.831], [2.922, 10.111, 15.426], [7.912, 5.063, 16.304], [0.6, 8.52, 15.807], [0.315, 3.774, 19.899], [3.999, 0.368, 14.978], [10.38, 1.593, 17.788], [1.657, 4.902, 12.907], [2.563, 10.015, 16.754], [5.755, 2.049, 15.128], [2.742, 4.222, 16.46], [3.382, 5.817, 13.948], [4.714, 1.348, 15.646], [5.779, 6.176, 17.626]]}, "structure_after_r2SCAN": {"cell_angstrom": [10.5, 10.5, 29.0], "elements": "Si O O Si O O Si O O O O O O O O O O O Si Si O Si O O O O Si Si O O Si O O Si Si O Si O Si Si O O O O Si Si O O O O O O O Si Si O O O Si Si Si O O Si O O O Si O O O Si O Hf Hf O Hf O O O Hf O O Hf O O O O O O Hf Hf Hf O O O O Hf O Hf Hf O O Hf Hf O O Hf O Hf Hf O Hf O Hf O Hf O O O O O Hf O O Hf O O O Hf O O O O O O O O O O O Hf O Hf B B O O B O B O B O Ce O O O Ce O O O O B O", "tags": "110110010111001001101111011001000100010100000111100100100011011010001010111222122112212221121211222211121221122221121111221122121121211221221112111111111111111111111", "positions_angstrom": [[4.258, 9.915, 11.631], [3.555, 6.532, 10.066], [6.627, 9.704, 5.548], [9.521, 1.078, 10.964], [8.78, 6.275, 12.008], [6.718, 4.893, 7.742], [4.509, 2.993, 8.455], [5.876, 2.945, 9.315], [7.6, 8.615, 7.84], [0.187, 0.553, 11.999], [6.06, 6.325, 11.416], [7.281, 9.376, 10.556], [5.556, 5.339, 5.404], [1.045, 4.351, 6.065], [4.173, 9.935, 10.026], [8.348, 3.036, 8.405], [1.243, 9.675, 5.679], [7.631, 4.542, 10.362], [10.05, 7.302, 12.053], [0.204, 8.68, 6.455], [4.43, 8.315, 11.884], [7.094, 10.35, 11.846], [2.945, 0.148, 12.219], [10.304, 8.072, 10.654], [4.457, 6.346, 7.524], [8.05, 1.125, 11.594], [4.868, 7.234, 10.743], [7.862, 9.688, 6.625], [9.864, 2.401, 6.368], [1.192, 4.5, 10.704], [4.021, 10.445, 8.564], [7.293, 3.114, 5.957], [2.915, 6.08, 5.431], [0.878, 3.086, 10.018], [3.371, 5.82, 8.587], [4.822, 3.277, 6.875], [7.117, 3.914, 8.985], [9.593, 0.002, 9.73], [1.555, 5.878, 6.321], [7.593, 6.038, 10.929], [3.652, 4.265, 9.004], [3.831, 10.454, 5.444], [1.917, 5.953, 7.902], [3.85, 1.557, 8.654], [6.113, 4.17, 6.403], [1.676, 0.556, 11.323], [5.569, 7.867, 9.423], [9.695, 8.298, 13.303], [5.562, 0.278, 11.995], [1.891, 1.73, 6.297], [5.171, 9.845, 7.583], [1.943, 2.01, 10.649], [8.015, 0.734, 7.113], [0.844, 2.901, 6.801], [8.39, 8.777, 14.231], [9.223, 9.119, 5.947], [2.683, 10.059, 7.729], [0.941, 3.118, 8.415], [0.177, 9.287, 9.628], [7.109, 8.311, 9.336], [2.395, 0.167, 6.242], [0.853, 6.638, 12.701], [7.527, 9.647, 13.215], [8.362, 2.306, 6.934], [1.563, 9.903, 10.173], [4.749, 7.971, 5.525], [0.517, 7.113, 6.064], [4.431, 6.442, 5.91], [7.977, 7.002, 9.697], [0.293, 8.938, 8.062], [9.92, 2.562, 10.504], [5.069, 9.499, 5.984], [4.841, 1.072, 16.508], [7.087, 1.602, 18.913], [9.349, -0.452, 17.469], [4.205, 8.36, 21.281], [5.323, 6.612, 21.57], [6.688, -0.391, 23.042], [2.606, 7.017, 18.294], [4.204, 4.866, 21.281], [5.32, -0.389, 21.567], [7.975, 8.29, 17.484], [8.009, -0.26, 19.095], [7.986, 8.355, 22.67], [4.205, 1.363, 21.279], [10.88, 6.528, 19.487], [9.456, 4.858, 21.281], [6.732, 1.355, 21.083], [9.13, -0.395, 23.092], [10.837, 8.488, 17.17], [7.865, 6.484, 16.507], [2.738, 8.359, 22.674], [1.592, 4.977, 18.928], [3.881, 3.113, 23.093], [3.168, 1.707, 18.244], [5.46, 2.968, 19.406], [9.13, 3.104, 23.091], [5.32, 3.114, 21.567], [9.135, 6.607, 23.098], [7.983, 1.354, 22.668], [4.027, -0.266, 17.864], [2.099, 5.63, 15.094], [5.152, 8.501, 17.644], [2.735, 1.361, 22.669], [4.457, 6.583, 17.635], [1.439, 3.112, 23.043], [9.457, 8.355, 21.281], [1.247, 8.304, 18.976], [4.172, 6.594, 15.631], [10.574, 6.607, 21.573], [10.57, 3.106, 21.568], [1.486, 8.35, 21.09], [7.985, 4.856, 22.67], [10.572, -0.476, 19.421], [6.71, 8.633, 18.991], [3.887, 6.614, 23.1], [1.298, 1.259, 18.895], [8.453, 5.809, 18.34], [8.023, 1.072, 16.988], [6.487, 3.06, 17.211], [6.734, 8.353, 21.086], [6.693, 6.607, 23.044], [4.416, 3.073, 17.507], [10.26, 4.401, 14.154], [6.689, 3.11, 23.042], [2.735, 4.862, 22.673], [3.616, 4.721, 18.409], [1.482, 1.355, 21.085], [7.509, 7.609, 14.832], [7.683, 2.397, 15.603], [6.733, 4.857, 21.085], [2.542, 9.897, 19.059], [1.483, 4.855, 21.088], [1.065, 2.728, 13.44], [2.473, 8.889, 14.149], [3.881, -0.387, 23.092], [9.455, 1.354, 21.278], [1.204, 4.564, 17.01], [1.444, 6.606, 23.048], [1.439, -0.389, 23.043], [5.503, -0.173, 19.346], [7.028, 4.716, 18.95], [5.739, 6.635, 19.413], [10.571, -0.394, 21.568], [10.375, 2.968, 14.04], [3.487, 5.956, 14.684], [9.778, 6.278, 15.535], [8.189, 3.097, 19.319], [2.153, 4.559, 16.062], [9.3, 9.516, 15.363], [9.471, 5.028, 15.068], [9.368, 2.206, 14.491], [3.317, 9.599, 14.985], [8.305, 4.483, 15.56], [0.844, 7.99, 15.14], [0.748, 3.159, 19.389], [4.422, -0.183, 14.534], [10.771, 0.941, 17.293], [1.835, 4.656, 12.722], [2.949, 9.522, 16.294], [6.174, 1.53, 14.63], [3.225, 3.729, 15.973], [3.715, 5.568, 13.418], [5.161, 0.804, 15.178], [6.151, 5.55, 17.111]]}, "run_times": ["melt and quench of 2 cells with the learned potential PET-MAD, 64 runs (165 atoms): 2,127 to 4,550 s each on 4 vCPUs (AMD EPYC, Intel Xeon).", "r²SCAN relaxation, 126 runs (165 atoms): 375 to 9,217 s each on 16 vCPUs (AMD EPYC, Intel Xeon).", "HSE06 single point, 3 runs (165 atoms): 893 to 955 s each on 16 vCPUs (Intel Xeon).", "r²SCAN relaxation, with no result as it passed its time limit: 21,604 s on 16 vCPUs (Intel Xeon)."]}